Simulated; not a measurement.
{"formula": "NbO2F", "space_group": "Cc", "property": "effective masses", "method": {"name": "r²SCAN without spin–orbit coupling or phonons, as the bare bands' conductivity masses, averaged over each edge's carriers at 300 K", "program": "The DFT code and BoltzTraP2 26.3.1", "known_error": "In our tests against HSE06 with spin–orbit coupling, r²SCAN's mean masses were 8% off for the electrons of 12 semiconductors and 13% off for the holes of nine, which were mostly too light."}, "notes": ["A carrier's mass is the harmonic mean over directions.", "The distance to the next band is the least at one k-point, among the states within 0.1 eV of the edge.", "Values are capped at 50 mₑ. A heavier mass is only rough, and the interpolation's noise can make it far too light.", "Coordinates of k are in the reciprocal axes of the conventional cell.", "The remaining notes are on the crystal's structure and ground state.", "The gap in r²SCAN is typically 20 to 30% too narrow, by our tests."], "structure": {"cell": {"a": 9.389, "b": 5.545, "c": 5.595, "beta": 125.55}, "sites": [["Nb", "4a", 0, 0.2183, 0], ["O", "4a", 0.0391, 0.0274, 0.7668], ["O", "4a", 0.2614, 0.3016, 0.2713], ["F", "4a", 0.4859, 0.0246, 0.7671]], "relaxed_in": "r²SCAN", "starting_structure": "a calculated one from the Materials Project"}, "values": {"electron_mass_mₑ": 0.81, "electron_masses_by_direction_mₑ": {"along c": 0.43, "along b": 0.73, "normal to the bc plane": "over 50"}, "electron_density_of_states_mass_mₑ": 2.9, "effective_density_of_conduction_states_at_300_K_per_cm3": 1.2e+20, "conduction_bottom_at": "Γ", "distance_to_the_next_conduction_band_eV": 0.36, "hole_mass_mₑ": 2.5, "hole_masses_by_direction_mₑ": {"at 4° from the normal to the bc plane": 1.9, "along b": 2.8, "at 4° from c": 3.1}, "hole_density_of_states_mass_mₑ": 9.1, "effective_density_of_valence_states_at_300_K_per_cm3": 6.9e+20, "valence_top_at": "zone-boundary point k = (0.5, 0.5, −0.5)", "distance_to_the_next_valence_band_eV": 0.01}, "ground_state": {"method": "r²SCAN", "program": "dft", "energy_above_hull_meV_per_atom": 37, "magnetic_order": "none"}, "notes_on_the_results": {"notes": ["Electrons, whose edge lies at Γ: 0.43 mₑ along c, 0.73 along b and 280 normal to the bc plane, with a harmonic mean of 0.81. Their density-of-states mass, with all bands and valleys, is 2.90 mₑ. At the edge's own wavevector, the next band lies 0.44 eV higher. Among the states within 0.1 eV of the edge, that vertical distance falls to about 0.36 eV.", "The valence band comes within 0.02 eV of its top at Γ too.", "The remaining notes are on the crystal's structure and ground state.", "The crystal lies 37 meV per atom above another structure of this formula, one from our own calculations in space group P3_121."]}, "run_times": {"this_property": ["r²SCAN single point with band energies (8 atoms, 72 k-points, bands at 121 k-points): 16 s on 4 vCPUs (AMD EPYC).", "r²SCAN single point with band energies, 4 runs (8 atoms, 72 k-points): from 12 s (bands at 264 k-points) to 14 s (bands at 320 k-points) on 16 vCPUs (AMD EPYC), summing to 52 s.", "BoltzTraP2, band interpolation and Boltzmann transport (8 atoms, 5 bands, 648 irreducible k-points): 9 s on 4 vCPUs (Intel Xeon).", "Together these used 16 vCPU-minutes."]}}